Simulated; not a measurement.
{"formula": "CaBi2", "space_group": "I4_1/amd", "property": "Bader charges", "method": {"name": "r²SCAN+rVV10, with Bader's analysis of the density", "program": "our DFT code", "known_error": "In our tests on over 100 crystals, our DFT code's and VASP's mean charges of an element differed by 0.01 e in the median, and by about 0.3 e at most, in perchlorates, where our DFT code's match a calculation with all the electrons."}, "notes": ["Sites are numbered by element in the order of the structure's list, and are given only where an element's atoms differ by 0.05 e or more.", "A Bader charge is not an oxidation state: in a salt it's usually smaller, and in an alloy it also counts how the atoms share the space.", "Our own script averages the atoms' charges, and gives any maximum of the density on a bond between two like atoms of a non-metal or metalloid to those atoms.", "Electrons between the atoms, as in an electride, count as an atom's unless the density has a maximum there.", "The values leave out spin–orbit coupling."], "values": {"mean_charges_e": {"Ca": 1.37, "Bi": -0.68}, "charges_of_unlike_sites_e": {"Bi1": -0.54, "Bi2": -0.82}, "mean_basin_volumes_Å3": {"Ca": 15.3, "Bi": 38.2}}, "structure": {"origin_choice": 2, "cell": {"a": 4.62, "c": 34.359}, "sites": [["Ca", "8e", 0, 0.25, 0.3], ["Bi", "8e", 0, 0.25, 0.121], ["Bi", "8e", 0, 0.25, 0.7818]], "relaxed_in": "r²SCAN+rVV10", "starting_structure": "a guess, made by putting other elements into another crystal's structure, and relaxing or resizing it with learned potentials"}, "ground_state": {"method": "r²SCAN+rVV10", "program": "our DFT code", "energy_above_hull_meV_per_atom": 12, "magnetic_order": "none"}, "notes_on_the_results": {"notes": ["The remaining notes are on the crystal's structure and ground state.", "The crystal lies 12 meV per atom above another structure of this formula, a measured one (COD 7226121) in space group Cmcm."]}, "run_times": {"this_property": ["Our DFT code, r²SCAN+rVV10 single point with Bader charges (12 atoms, 256 k-points): 15 s on 16 vCPUs (Intel Xeon)."]}}